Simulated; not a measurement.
{"formula": "HfSe2", "space_group": "P-3m1", "property": "band gap under pressure", "method": {"name": "r²SCAN+rVV10, from cells of slightly less and more volume with the shape and atoms relaxed, at 0 K", "program": "dft", "known_error": "In our tests of r²SCAN on nine mostly stiff crystals without moments, the gap's dE/d ln V was on average 1.0 eV from the measured one and its dE/dP 7 meV per GPa, though a soft crystal's error per GPa can be many times that."}, "notes": ["Its molecules, chains or layers are only weakly bound to one another, so the modulus, and any slope per GPa, is rough.", "The slopes leave out spin–orbit coupling, which can change them.", "The remaining notes are on the crystal's structure and ground state.", "With spin–orbit coupling a gap in r²SCAN+rVV10 is usually too narrow, so it needn't be nearer the real one than the gap without."], "caution": "Some of these results are doubtful; see the notes after them.", "structure": {"cell": {"a": 3.752, "c": 6.207}, "sites": [["Hf", "1a", 0, 0, 0], ["Se", "2d", "1/3", "2/3", 0.2511]], "relaxed_in": "r²SCAN+rVV10", "starting_structure": "a calculated one from the Materials Project"}, "values": {"gap_slope_with_pressure_meV_per_GPa": null, "gap_slope_with_log_volume_eV": null, "least_direct_gap_slope_with_log_volume_eV": null, "hydrostatic_bulk_modulus_GPa": 28.7}, "ground_state": {"method": "r²SCAN+rVV10", "program": "dft", "energy_above_hull_meV_per_atom": 0, "band_gap_eV": 0.79, "band_gap_with_spin_orbit_eV": 0.61, "magnetic_order": "none"}, "notes_on_the_results": {"notes": ["With 2% less and more volume (steps of 0.02 in ln V), and the shape and atoms relaxed, the pressure changes by +0.64 and −0.51 GPa, which is a bulk modulus of 28.7 GPa. Each 1% of volume changes a by 0.14% and c by 0.71%.", "The r²SCAN+rVV10 gap changes by −97 meV when squeezed and by +43 meV when stretched. Those make no single slope. The squeezed side alone gives a dE/d ln V of 4.87 eV and the stretched side 2.15, and neither counts as a result.", "The least direct gap changes by −68 meV when squeezed and by +12 meV when stretched. Those make no single slope. The squeezed side alone gives a dE/d ln V of 3.38 eV and the stretched side 0.61, and neither counts as a result.", "The remaining notes are on the crystal's structure and ground state.", "At its size, the gap in r²SCAN+rVV10 is typically 20 to 40% too narrow, by our tests, and can be under half the real one."]}, "run_times": {"this_property": ["r²SCAN+rVV10 relaxation in a fixed cell, 5 runs (3 atoms, 600 k-points): from 13 s (1 step) to 53 s (5 steps) on 4 vCPUs (Intel Xeon), summing to 2.6 min.", "r²SCAN+rVV10 single point with band energies, 3 runs (3 atoms, bands at 38 k-points): from 5 s (375 k-points) to 9 s (320 k-points) on 4 vCPUs, summing to 22 s.", "Together these used 12 vCPU-minutes."]}}